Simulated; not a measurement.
{"material": "CuAu(101) on Ti-ended TiB₂(0001) (aluminium diboride structure)", "family": "metal films on borides", "design": {"metal": "CuAu(101)", "substrate": "TiB2(0001):Ti"}, "interface": "CuAu(101) on Ti-ended TiB₂(0001) (aluminium diboride structure)", "metal_structure": "L1₀", "model": "A clean film on a clean face, at 0 K. It is strained to a common cell with at least six of its atoms to a layer, and never to a smaller one or a multiple of that, even where the two lattices match, so it usually meets the face at many different sites. The work of adhesion is the work to part them, or twice the metal's surface energy if that is less. The contact angle follows from it by the Young–Dupré equation.", "method": "r²SCAN+rVV10 with PAW at 450 eV, in the DFT code. The learned potential PET-MAD searched for the face's reconstruction and the film's placing, and DFT relaxed the lowest that it found, with the ceramic's lower half held and the film's outer layers rigid. There is no dipole correction. Each material's crystal and surface energy, and an insulator's band edges, were calculated once beforehand, and aren't among this design's timed runs.", "check_against_measurements": {"summary": "The work of adhesion was compared with published wetting, mostly read at second hand (Samsonov 1973, Passerone 2006 and 2007, and others). Nearly all is of liquid drops, whose works were divided by 0.78, the median ratio of the liquids' measured tensions to the calculated surface energies. On 18 pairs, changes were 1.21 J/m² off, against 1.36 for predicting none. All 18 were calculated to wet fully, though 13 were measured at over 90°, perhaps on oxidised faces. Each value is then twice the metal's surface energy, whatever the substrate. With one disputed pair, Cu on TiB₂, the method is no better than predicting no change. The height is unchecked. Those pairs are all on TiB₂, ZrB₂ and HfB₂, so the other borides are unchecked, as are films of Sb, Bi and compounds.", "properties": {"work of adhesion": {"bar": "missed, with an error in a change of 1.21 J/m² where at most 0.45 was allowed, and 55% of signs right where 80% were needed", "least_change_taken_as_resolved": "1.3 J/m²"}}}, "warnings": ["The film is perfectly ordered, and none of its elements is let gather at a face. Its contact angle is only formal."], "caution": "Some of these results are doubtful; see the notes after them.", "work_of_adhesion_J_per_m2": 2.81, "work_to_part_J_per_m2": 4.19, "work_to_part_before_sides_relax_J_per_m2": 4.5, "work_to_part_by_PET_MAD_J_per_m2": 3.62, "given_back_as_sides_relax_J_per_m2": {"film": 0.3, "ceramic": 0.01}, "contact_angle_degrees": 0, "metal_surface_energy_J_per_m2": 1.41, "ceramic_surface_energy_mean_of_both_faces_J_per_m2": 4.68, "first_layer_above_highest_ceramic_atom_angstrom": 2.21, "first_layer_to_nearest_ceramic_atom": {"Au–Ti": {"least_angstrom": 2.61, "mean_angstrom": 2.68, "film_atoms": 8, "film_atoms_near_the_least": 8, "near_means_within_angstrom": 0.35}, "Au–B": {"least_angstrom": 3.79, "mean_angstrom": 3.94, "film_atoms": 8, "film_atoms_near_the_least": 7, "near_means_within_angstrom": 0.35}, "Cu–Ti": {"least_angstrom": 2.52, "mean_angstrom": 2.59, "film_atoms": 8, "film_atoms_near_the_least": 8, "near_means_within_angstrom": 0.35}, "Cu–B": {"least_angstrom": 3.73, "mean_angstrom": 3.79, "film_atoms": 8, "film_atoms_near_the_least": 8, "near_means_within_angstrom": 0.35}}, "in_the_top_angstrom_of_a_cell_of_the_bare_face": "1 Ti", "area_angstrom2": 94.9, "film_principal_strains": [-0.0294, -0.0527], "angle_as_laid_between_film_shortest_in_plane_bond_and_face_shortest_repeat_degrees": 10.9, "k_mesh": [3, 3, 1], "crystals": ["CuAu is indexed in P4/mmm, with a = 2.845 Å, c = 3.533 Å, as DFT relaxed it. It started from the Crystallography Open Database's entry 9004223, which PET-MAD relaxed first."], "structure_relaxed_by_PET_MAD": {"cell_angstrom": [[-4.534, 7.853, 0.0], [-7.556, -7.853, 0.0], [0.0, 0.0, 28.209]], "elements": ["Ti", "Ti", "Ti", "Ti", "Ti", "Ti", "Ti", "Ti", "Ti", "Ti", "Ti", "Ti", "B", "B", "B", "B", "B", "B", "B", "B", "B", "B", "B", "B", "B", "B", "B", "B", "B", "B", "B", "B", "B", "B", "B", "B", "Ti", "Ti", "Ti", "Ti", "Ti", "Ti", "Ti", "Ti", "Ti", "Ti", "Ti", "Ti", "B", "B", "B", "B", "B", "B", "B", "B", "B", "B", "B", "B", "B", "B", "B", "B", "B", "B", "B", "B", "B", "B", "B", "B", "Ti", "Ti", "Ti", "Ti", "Ti", "Ti", "Ti", "Ti", "Ti", "Ti", "Ti", "Ti", "B", "B", "B", "B", "B", "B", "B", "B", "B", "B", "B", "B", "B", "B", "B", "B", "B", "B", "B", "B", "B", "B", "B", "B", "Cu", "Cu", "Cu", "Cu", "Cu", "Cu", "Cu", "Cu", "Au", "Au", "Au", "Au", "Au", "Au", "Au", "Au", "Cu", "Cu", "Cu", "Cu", "Cu", "Cu", "Cu", "Cu", "Au", "Au", "Au", "Au", "Au", "Au", "Au", "Au", "Cu", "Cu", "Cu", "Cu", "Cu", "Cu", "Cu", "Cu", "Au", "Au", "Au", "Au", "Au", "Au", "Au", "Au", "Cu", "Cu", "Cu", "Cu", "Cu", "Cu", "Cu", "Cu", "Au", "Au", "Au", "Au", "Au", "Au", "Au", "Au"], "positions_angstrom": [[-9.121, -0.027, 13.437], [-7.584, 2.633, 13.453], [-6.018, 5.246, 13.426], [-7.546, -2.663, 13.422], [-6.039, -0.0, 13.517], [-4.53, 2.66, 13.425], [-10.581, -2.633, 13.416], [-6.072, -5.246, 13.418], [-4.505, -2.637, 13.451], [-2.962, 0.033, 13.428], [-9.058, -5.216, 13.414], [-12.088, -0.001, 13.422], [-9.063, -1.751, 11.871], [-7.559, 0.867, 11.904], [-6.05, 3.491, 11.878], [-7.553, -4.364, 11.848], [-6.036, -1.741, 11.897], [-4.534, 0.877, 11.903], [-3.022, 3.494, 11.857], [-10.583, 0.867, 11.861], [-4.533, -4.366, 11.876], [-3.016, -1.739, 11.885], [-1.508, 0.88, 11.86], [-4.531, 6.108, 11.863], [-7.552, -0.876, 11.904], [-6.051, 1.742, 11.899], [-4.535, 4.364, 11.852], [-6.037, -3.492, 11.875], [-4.528, -0.867, 11.902], [-3.023, 1.753, 11.868], [-9.065, -3.491, 11.857], [-9.072, 1.738, 11.885], [-7.554, 4.365, 11.879], [-1.505, -0.868, 11.862], [-7.557, -6.108, 11.861], [-10.579, -0.88, 11.863], [-9.062, -0.001, 10.27], [-7.557, 2.615, 10.273], [-6.048, 5.236, 10.264], [-7.55, -2.612, 10.267], [-6.044, 0.001, 10.281], [-4.538, 2.615, 10.268], [-3.021, 5.236, 10.259], [-6.041, -5.235, 10.263], [-4.531, -2.614, 10.272], [-3.026, 0.003, 10.269], [-1.512, 2.62, 10.258], [0.001, 0.0, 10.26], [-9.068, -1.745, 8.652], [-7.556, 0.872, 8.652], [-6.045, 3.49, 8.652], [-7.556, -4.363, 8.652], [-6.045, -1.745, 8.652], [-4.534, 0.872, 8.652], [-3.022, 3.49, 8.652], [-10.579, 0.872, 8.652], [-4.534, -4.363, 8.652], [-3.022, -1.745, 8.652], [-1.511, 0.872, 8.652], [-4.534, 6.108, 8.652], [-7.556, -0.872, 8.652], [-6.045, 1.745, 8.652], [-4.534, 4.363, 8.652], [-6.045, -3.49, 8.652], [-4.534, -0.872, 8.652], [-3.022, 1.745, 8.652], [-9.068, -3.49, 8.652], [-9.068, 1.745, 8.652], [-7.556, 4.363, 8.652], [-1.511, -0.872, 8.652], [-7.556, -6.108, 8.652], [-10.579, -0.872, 8.652], [-9.068, -0.0, 6.996], [-7.556, 2.618, 6.996], [-6.045, 5.235, 6.996], [-7.556, -2.618, 6.996], [-6.045, 0.0, 6.996], [-4.534, 2.618, 6.996], [-3.022, 5.235, 6.996], [-6.045, -5.235, 6.996], [-4.534, -2.618, 6.996], [-3.022, 0.0, 6.996], [-1.511, 2.618, 6.996], [0.0, 0.0, 6.996], [-9.068, -1.745, 5.5], [-7.556, 0.872, 5.5], [-6.045, 3.49, 5.5], [-7.556, -4.363, 5.5], [-6.045, -1.745, 5.5], [-4.534, 0.872, 5.5], [-3.022, 3.49, 5.5], [-10.579, 0.872, 5.5], [-4.534, -4.363, 5.5], [-3.022, -1.745, 5.5], [-1.511, 0.872, 5.5], [-4.534, 6.108, 5.5], [-7.556, -0.873, 5.5], [-6.045, 1.745, 5.5], [-4.534, 4.363, 5.5], [-6.045, -3.49, 5.5], [-4.534, -0.873, 5.5], [-3.022, 1.745, 5.5], [-9.068, -3.49, 5.5], [-9.068, 1.745, 5.5], [-7.556, 4.363, 5.5], [-1.511, -0.873, 5.5], [-7.556, -6.108, 5.5], [-10.579, -0.873, 5.5], [-1.198, 1.513, 15.74], [-10.878, -1.51, 15.764], [-3.867, -1.02, 15.553], [-4.718, 4.346, 15.628], [-5.91, -2.4, 15.621], [-6.164, 2.387, 15.587], [-7.36, -4.344, 15.646], [-8.212, 1.002, 15.61], [-3.721, 1.54, 15.724], [-5.792, 6.907, 15.683], [-6.026, -0.007, 16.273], [-7.238, 4.653, 15.806], [-8.349, -1.559, 15.703], [-9.357, 3.198, 15.748], [-9.821, -3.932, 15.766], [-10.816, 0.95, 15.685], [-3.11, 2.847, 18.138], [-12.003, -0.094, 18.018], [-4.936, 0.96, 18.321], [-6.336, 5.791, 18.168], [-6.983, -1.115, 18.313], [-8.223, 3.851, 18.212], [-8.783, -3.015, 18.12], [-10.097, 1.903, 18.145], [-2.425, 0.382, 18.096], [-3.771, 5.293, 18.132], [-4.348, -1.563, 18.111], [-5.653, 3.354, 18.041], [-6.236, -3.521, 18.068], [-7.549, 1.403, 18.175], [-8.105, -5.482, 18.128], [-9.48, -0.55, 18.118], [-1.222, 1.119, 20.493], [-10.1, -1.826, 20.493], [-3.111, -0.844, 20.493], [-4.433, 4.064, 20.493], [-5.0, -2.807, 20.493], [-6.322, 2.101, 20.493], [-6.889, -4.77, 20.493], [-8.211, 0.138, 20.493], [-3.772, 1.61, 20.493], [-5.094, 6.518, 20.493], [-5.661, -0.353, 20.493], [-6.983, 4.555, 20.493], [-7.55, -2.316, 20.493], [-8.872, 2.592, 20.493], [-9.439, -4.28, 20.493], [-10.761, 0.628, 20.493], [-2.485, 2.278, 22.709], [-11.364, -0.667, 22.709], [-4.374, 0.315, 22.709], [-5.696, 5.223, 22.709], [-6.263, -1.649, 22.709], [-7.586, 3.259, 22.709], [-8.152, -3.612, 22.709], [-9.475, 1.296, 22.709], [-1.824, -0.176, 22.709], [-3.146, 4.732, 22.709], [-3.713, -2.139, 22.709], [-5.035, 2.769, 22.709], [-5.602, -4.103, 22.709], [-6.924, 0.805, 22.709], [-7.491, -6.066, 22.709], [-8.814, -1.158, 22.709]]}, "structure_relaxed_by_DFT": {"cell_angstrom": [[-4.534, 7.853, 0.0], [-7.556, -7.853, 0.0], [0.0, 0.0, 28.209]], "elements": ["Ti", "Ti", "Ti", "Ti", "Ti", "Ti", "Ti", "Ti", "Ti", "Ti", "Ti", "Ti", "B", "B", "B", "B", "B", "B", "B", "B", "B", "B", "B", "B", "B", "B", "B", "B", "B", "B", "B", "B", "B", "B", "B", "B", "Ti", "Ti", "Ti", "Ti", "Ti", "Ti", "Ti", "Ti", "Ti", "Ti", "Ti", "Ti", "B", "B", "B", "B", "B", "B", "B", "B", "B", "B", "B", "B", "B", "B", "B", "B", "B", "B", "B", "B", "B", "B", "B", "B", "Ti", "Ti", "Ti", "Ti", "Ti", "Ti", "Ti", "Ti", "Ti", "Ti", "Ti", "Ti", "B", "B", "B", "B", "B", "B", "B", "B", "B", "B", "B", "B", "B", "B", "B", "B", "B", "B", "B", "B", "B", "B", "B", "B", "Cu", "Cu", "Cu", "Cu", "Cu", "Cu", "Cu", "Cu", "Au", "Au", "Au", "Au", "Au", "Au", "Au", "Au", "Cu", "Cu", "Cu", "Cu", "Cu", "Cu", "Cu", "Cu", "Au", "Au", "Au", "Au", "Au", "Au", "Au", "Au", "Cu", "Cu", "Cu", "Cu", "Cu", "Cu", "Cu", "Cu", "Au", "Au", "Au", "Au", "Au", "Au", "Au", "Au", "Cu", "Cu", "Cu", "Cu", "Cu", "Cu", "Cu", "Cu", "Au", "Au", "Au", "Au", "Au", "Au", "Au", "Au"], "positions_angstrom": [[-9.116, -0.018, 13.432], [-7.58, 2.624, 13.436], [-6.026, 5.241, 13.4], [-7.538, -2.662, 13.413], [-6.042, 0.001, 13.476], [-4.548, 2.657, 13.414], [-10.595, -2.62, 13.407], [-6.066, -5.244, 13.396], [-4.512, -2.626, 13.436], [-2.974, 0.024, 13.425], [-9.052, -5.23, 13.406], [-12.091, 0.0, 13.392], [-9.063, -1.749, 11.887], [-7.559, 0.866, 11.911], [-6.052, 3.488, 11.884], [-7.554, -4.365, 11.861], [-6.038, -1.743, 11.905], [-4.536, 0.875, 11.907], [-3.024, 3.492, 11.878], [-10.58, 0.869, 11.868], [-4.533, -4.364, 11.885], [-3.021, -1.74, 11.888], [-1.511, 0.876, 11.869], [-4.534, 6.108, 11.866], [-7.553, -0.876, 11.91], [-6.052, 1.742, 11.904], [-4.536, 4.364, 11.864], [-6.037, -3.49, 11.881], [-4.53, -0.867, 11.909], [-3.026, 1.75, 11.884], [-9.065, -3.491, 11.878], [-9.068, 1.739, 11.888], [-7.557, 4.363, 11.886], [-1.51, -0.87, 11.867], [-7.556, -6.109, 11.864], [-10.578, -0.876, 11.871], [-9.062, -0.002, 10.274], [-7.556, 2.613, 10.275], [-6.048, 5.235, 10.268], [-7.552, -2.613, 10.273], [-6.045, -0.0, 10.285], [-4.538, 2.614, 10.273], [-3.02, 5.236, 10.266], [-6.041, -5.236, 10.267], [-4.533, -2.614, 10.274], [-3.028, 0.001, 10.273], [-1.513, 2.617, 10.265], [0.001, -0.0, 10.261], [-9.068, -1.745, 8.652], [-7.556, 0.872, 8.652], [-6.045, 3.49, 8.652], [-7.556, -4.363, 8.652], [-6.045, -1.745, 8.652], [-4.534, 0.872, 8.652], [-3.022, 3.49, 8.652], [-10.579, 0.872, 8.652], [-4.534, -4.363, 8.652], [-3.022, -1.745, 8.652], [-1.511, 0.872, 8.652], [-4.534, 6.108, 8.652], [-7.556, -0.872, 8.652], [-6.045, 1.745, 8.652], [-4.534, 4.363, 8.652], [-6.045, -3.49, 8.652], [-4.534, -0.872, 8.652], [-3.022, 1.745, 8.652], [-9.068, -3.49, 8.652], [-9.068, 1.745, 8.652], [-7.556, 4.363, 8.652], [-1.511, -0.872, 8.652], [-7.556, -6.108, 8.652], [-10.579, -0.872, 8.652], [-9.068, 0.0, 6.996], [-7.556, 2.618, 6.996], [-6.045, 5.235, 6.996], [-7.556, -2.618, 6.996], [-6.045, 0.0, 6.996], [-4.534, 2.618, 6.996], [-3.022, 5.235, 6.996], [-6.045, -5.235, 6.996], [-4.534, -2.618, 6.996], [-3.022, 0.0, 6.996], [-1.511, 2.618, 6.996], [0.0, 0.0, 6.996], [-9.068, -1.745, 5.5], [-7.556, 0.872, 5.5], [-6.045, 3.49, 5.5], [-7.556, -4.363, 5.5], [-6.045, -1.745, 5.5], [-4.534, 0.872, 5.5], [-3.022, 3.49, 5.5], [-10.579, 0.872, 5.5], [-4.534, -4.363, 5.5], [-3.022, -1.745, 5.5], [-1.511, 0.872, 5.5], [-4.534, 6.108, 5.5], [-7.556, -0.873, 5.5], [-6.045, 1.745, 5.5], [-4.534, 4.363, 5.5], [-6.045, -3.49, 5.5], [-4.534, -0.873, 5.5], [-3.022, 1.745, 5.5], [-9.068, -3.49, 5.5], [-9.068, 1.745, 5.5], [-7.556, 4.363, 5.5], [-1.511, -0.873, 5.5], [-7.556, -6.108, 5.5], [-10.579, -0.873, 5.5], [-1.297, 1.502, 15.702], [-10.782, -1.511, 15.731], [-3.792, -0.979, 15.584], [-4.723, 4.347, 15.596], [-5.834, -2.426, 15.606], [-6.237, 2.396, 15.573], [-7.36, -4.353, 15.61], [-8.288, 0.952, 15.624], [-3.792, 1.58, 15.694], [-5.698, 6.879, 15.636], [-6.032, -0.014, 16.132], [-7.25, 4.667, 15.716], [-8.283, -1.601, 15.678], [-9.356, 3.16, 15.693], [-9.822, -3.933, 15.694], [-10.918, 0.964, 15.648], [-3.106, 2.841, 18.068], [-12.004, -0.106, 17.975], [-4.936, 0.956, 18.211], [-6.348, 5.787, 18.082], [-6.986, -1.124, 18.206], [-8.222, 3.843, 18.117], [-8.786, -3.028, 18.047], [-10.083, 1.892, 18.07], [-2.423, 0.371, 18.027], [-3.773, 5.282, 18.084], [-4.367, -1.565, 18.087], [-5.659, 3.357, 18.002], [-6.236, -3.538, 18.028], [-7.531, 1.387, 18.127], [-8.102, -5.496, 18.076], [-9.484, -0.558, 18.06], [-1.226, 1.124, 20.397], [-10.104, -1.82, 20.397], [-3.115, -0.839, 20.397], [-4.437, 4.069, 20.397], [-5.004, -2.802, 20.397], [-6.326, 2.106, 20.397], [-6.893, -4.765, 20.397], [-8.215, 0.143, 20.397], [-3.776, 1.615, 20.397], [-5.098, 6.523, 20.397], [-5.665, -0.348, 20.397], [-6.987, 4.56, 20.397], [-7.554, -2.311, 20.397], [-8.876, 2.597, 20.397], [-9.443, -4.275, 20.397], [-10.765, 0.633, 20.397], [-2.489, 2.283, 22.613], [-11.368, -0.662, 22.613], [-4.378, 0.32, 22.613], [-5.7, 5.228, 22.613], [-6.267, -1.644, 22.613], [-7.59, 3.264, 22.613], [-8.156, -3.607, 22.613], [-9.479, 1.301, 22.613], [-1.828, -0.171, 22.613], [-3.15, 4.737, 22.613], [-3.717, -2.134, 22.613], [-5.039, 2.774, 22.613], [-5.606, -4.098, 22.613], [-6.928, 0.81, 22.613], [-7.495, -6.061, 22.613], [-8.818, -1.153, 22.613]]}, "work_of_adhesion_is_capped": "The calculated work to part is larger than the metal's own work of cohesion, so the work of adhesion is the latter. The work to part is the interface's, and a margin of under about 0.1 J/m² doesn't settle which would break first.", "notes_on_the_results": {"known_limit": "The work to part is the strained film's, while the metal's surface energy is the unstrained one. The contact angle, the cap on the work of adhesion and any interface energy therefore mix the two, and may be biased where the strain changes the film's area by over 5%, as it does in this cell. The size of that bias wasn't calculated. "}, "run_times": ["search of a film's placings with PET-MAD (172 atoms): 131 s on 16 vCPUs (AMD EPYC).", "r²SCAN+rVV10 relaxation of a slab, 5 runs (64 to 172 atoms): 38 to 2,369 s each on 16 vCPUs (AMD EPYC, Intel Xeon)."]}